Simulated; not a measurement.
{"formula": "AuAsO4", "space_group": "I-4", "property": "Raman spectrum", "method": {"name": "harmonic modes at Γ, from force constants, Born charges and Raman tensors by perturbation theory in r²SCAN, with Placzek's formula for a powder's areas at 532 nm and 300 K, off resonance", "program": "The DFT code, with our own scripts for the modes, their symmetries and their areas", "known_error": "In our tests on 40 insulators, half of 110 measured Raman lines were met within 1.4%, and nine in ten within 7%; the line of largest area was the one that is measured strongest in 8 of 10 crystals (whose spectra we took from memory), and no efficiency was set against a measured one."}, "notes": ["Strongest means of largest area. Widths aren't calculated, and a narrow line may stand taller.", "Only a few kinds of bond are examined in naming a mode's motion, so it may also stretch others.", "Stability away from Γ wasn't calculated.", "The values leave out spin–orbit coupling.", "The remaining notes are on the crystal's structure and ground state.", "In our tests on compounds of Rh, Ir, Pd, Pt or Au with oxygen or a halogen, the gap in r²SCAN was typically 30 to 50% narrower than HSE06's, which may itself be too wide."], "caution": "Some of these results are doubtful; see the notes after them.", "values": {"lines_allowed_by_symmetry": 11, "strongest_line_cm-1": 458, "strongest_line_percent_of_area": 67, "strongest_line_efficiency_1e-9_per_cm_per_sr": 1100, "total_efficiency_1e-9_per_cm_per_sr": 1700, "lines": [{"frequency_cm-1": 170, "symmetry": "B", "area_percent_of_strongest": 2, "kinetic_energy_and_motion": "Au 41%, As 35%, O 24%; shifts AsO₄ groups"}, {"frequency_cm-1": 217, "symmetry": "E", "area_percent_of_strongest": 4, "kinetic_energy_and_motion": "O 80%; turns AsO₄ groups"}, {"frequency_cm-1": 236, "symmetry": "A", "area_percent_of_strongest": 9, "kinetic_energy_and_motion": "O 100%; bends AsO₄ groups"}, {"frequency_cm-1": 288, "symmetry": "E", "area_percent_of_strongest": 3, "kinetic_energy_and_motion": "As 44%, O 32%, Au 24%"}, {"frequency_cm-1": 302, "symmetry": "B", "area_percent_of_strongest": 8, "kinetic_energy_and_motion": "O 79%, As 21%; bends AsO₄ groups"}, {"frequency_cm-1": 458, "symmetry": "A", "area_percent_of_strongest": 100, "kinetic_energy_and_motion": "O 100%; turns AsO₄ groups"}, {"frequency_cm-1": 537, "symmetry": "E", "area_percent_of_strongest": 3, "kinetic_energy_and_motion": "O 84%; stretches Au–O"}, {"frequency_cm-1": 538, "symmetry": "B", "area_percent_of_strongest": 7, "kinetic_energy_and_motion": "O 92%; bends AsO₄ groups"}, {"frequency_cm-1": 746, "symmetry": "E", "area_percent_of_strongest": 4, "kinetic_energy_and_motion": "O 85%; stretches As–O antisymmetrically"}, {"frequency_cm-1": 808, "symmetry": "A", "area_percent_of_strongest": 8, "kinetic_energy_and_motion": "O 100%; stretches As–O symmetrically"}, {"frequency_cm-1": 822, "symmetry": "B", "area_percent_of_strongest": 1, "kinetic_energy_and_motion": "O 87%; stretches As–O antisymmetrically"}], "optical_modes_by_where_symmetry_allows_them": {"Raman": "3A", "Raman and infrared": "4B + 4E"}, "mean_electronic_permittivity": 4.63}, "structure": {"cell": {"a": 6.035, "c": 4.471}, "sites": [["Au", "2a", 0, 0, 0], ["As", "2c", 0, 0.5, 0.25], ["O", "8g", 0.1175, 0.3081, 0.0198]], "relaxed_in": "r²SCAN", "starting_structure": "a calculated one from the Open Quantum Materials Database"}, "ground_state": {"method": "r²SCAN", "program": "dft", "energy_above_hull_meV_per_atom": 51, "magnetic_order": "none"}, "notes_on_the_results": {"notes": ["In the vibration at 458 cm⁻¹, with the largest move of an atom taken as 0.1 Å, the first-order changes of length include +0.03 Å for As–O (1.70 Å long) and +0.06 Å for Au–O (1.99 Å long).", "With a least direct gap of only 2.58 eV in r²SCAN, the Raman strengths are rough, and in our test a gap of 1.2 eV gave ZnO the wrong strongest line. They grow fast as a gap narrows, so any error in the gap shows in them, and a laser of 2.33 eV that is near the real gap, or above it, gives other strengths, by resonance.", "Polar modes are given at their transverse frequencies, with only the Raman area that is scattered within about 15 cm⁻¹ of those. Their longitudinal and oblique waves scatter at other frequencies, up to 855 cm⁻¹, and are left out of the lines, the total and the shares.", "The remaining notes are on the crystal's structure and ground state.", "The crystal lies 51 meV per atom above another structure of this formula, one from the Materials Project in space group C2/c."]}, "run_times": {"this_property": ["r²SCAN DFPT Γ-point phonons, permittivity and Born charges with their ground state (6 atoms, 192 k-points, further k-points of its own for the field's response): 16 s on 16 vCPUs (Intel Xeon).", "r²SCAN DFPT Raman tensors and χ⁽²⁾ with their ground state (6 atoms, 5×5×5 k-mesh, 6×6×6 k-mesh for the density and further k-points of its own for the field's response): 35 s on 16 vCPUs (Intel Xeon).", "Together these used 14 vCPU-minutes."]}}